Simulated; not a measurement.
{"formula": "Ag2AlSnS4", "space_group": "I-4", "property": "Bader charges", "method": {"name": "r²SCAN, with Bader's analysis of the density", "program": "our DFT code", "known_error": "In our tests on over 100 crystals, our DFT code's and VASP's mean charges of an element differed by 0.01 e in the median, and by about 0.3 e at most, in perchlorates, where our DFT code's match a calculation with all the electrons."}, "notes": ["A Bader charge is not an oxidation state: in a salt it's usually smaller, and in an alloy it also counts how the atoms share the space.", "Our own script averages the atoms' charges, and gives any maximum of the density on a bond between two like atoms of a non-metal or metalloid to those atoms.", "Electrons between the atoms, as in an electride, count as an atom's unless the density has a maximum there.", "The values leave out spin–orbit coupling."], "caution": "The crystal's structure or ground state is in some doubt; see the notes after the results.", "structure": {"cell": {"a": 5.819, "c": 11.239}, "sites": [["Ag", "2a", 0, 0, 0], ["Ag", "2c", 0, 0.5, 0.25], ["Al", "2b", 0, 0, 0.5], ["Sn", "2d", 0, 0.5, 0.75], ["S", "8g", 0.2233, 0.2317, 0.3867]], "relaxed_in": "r²SCAN", "starting_structure": "a calculated one from the Alexandria database"}, "values": {"mean_charges_e": {"Ag": 0.44, "Al": 2.33, "Sn": 1.27, "S": -1.12}, "mean_basin_volumes_Å3": {"Ag": 22.6, "Al": 5.4, "Sn": 23.3, "S": 29.1}}, "ground_state": {"method": "r²SCAN", "program": "our DFT code", "energy_above_hull_meV_per_atom": 99, "magnetic_order": "ferromagnetic", "kind_of_order_is_decided_in_this_method": false}, "notes_on_the_results": {"notes": ["The remaining notes are on the crystal's structure and ground state.", "The magnetic order is undecided, since a rougher run with opposed spins, which are slight within the atomic spheres, ended near or below parallel spins and wasn't followed up. DFT often gives a metal weak moments that the real one lacks, so this one's may not be real."]}, "run_times": {"this_property": ["Our DFT code, r²SCAN single point with Bader charges (8 atoms, 432 k-points, spin-polarised): 29 s on 16 vCPUs (AMD EPYC)."]}}